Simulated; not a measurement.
{"formula": "Ce4GaSbS9", "space_group": "Aea2", "property": "magnetic ground state among collinear orders", "method": {"name": "r²SCAN", "program": "dft", "known_error": "On compounds of Ce, Yb and the actinides in our tests, it told rightly whether a magnet has a net moment or is an antiferromagnet in 29 of 41, and gave moments to 30 of 43 that have no magnetic order. Its competing phases and elements may have used any of our builds. Put on one zero, their energies agreed within 0.13 meV per atom in nine of ten, but about one magnetic run in fifty ended in another state."}, "notes": ["The moments are spins alone, and a site's is that within a sphere whose radius is about 0.4 of its atom's shortest bond.", "A label such as Ce1 counts that element's sites, in the structure's order.", "r²SCAN leaves the 4f electron of trivalent Ce at the Fermi level, which can make an insulator a metal. A partly filled 4f shell has several states in r²SCAN, and a calculation can end in one that is up to 0.1 eV per atom above the lowest.", "Beside the open 4f shell of trivalent Ce, Eu or Yb, the gap in r²SCAN usually opens at the 4f levels, and was 4 to 8 times too narrow in our tests on five oxides.", "The ground state leaves out spin–orbit coupling, which may narrow its gap.", "The moment on Ce is the spin alone, without the orbital moment, which opposes the spin and is usually larger."], "caution": "Some of these results are doubtful; see the notes after them.", "structure": {"cell": {"a": 13.897, "b": 14.374, "c": 14.53}, "sites": [["Ce", "8b", 0.0993, 0.172, 0], ["Ce", "8b", 0.1043, 0.1127, 0.442], ["Ce", "8b", 0.1807, 0.1663, 0.7152], ["Ce", "8b", 0.1867, 0.3921, 0.4871], ["Ga", "8b", 0.0925, 0.3965, 0.2248], ["Sb", "8b", 0.1151, 0.4258, 0.759], ["S", "4a", 0, 0, 0.0047], ["S", "4a", 0, 0, 0.6385], ["S", "8b", -0.0027, 0.3099, 0.3199], ["S", "8b", 0.0704, 0.2523, 0.5714], ["S", "8b", 0.079, 0.0924, 0.2449], ["S", "8b", 0.1007, 0.4121, 0.9273], ["S", "8b", 0.1876, 0.3057, 0.1312], ["S", "8b", 0.2001, 0.4862, 0.3085], ["S", "8b", 0.2503, 0.0588, 0.5658], ["S", "8b", 0.2486, 0.2338, 0.3822]], "relaxed_in": "r²SCAN", "starting_structure": "a measured one from the Crystallography Open Database"}, "values": {"magnetic_order": "ferromagnetic", "kind_of_order_is_decided_in_this_method": false, "net_moment_μB_per_formula_unit": 4.0, "magnetisation_T": 0.13, "site_moments_μB": {"Ce1": 0.98, "Ce2": 0.98, "Ce3": 0.98, "Ce4": 0.98}, "list_of_orders": [{"order": "spins opposed in none of the Ce1–Ce4 pairs at 4.08 Å, none of the Ce2–Ce3 pairs at 4.19 Å, none of the Ce1–Ce4 pairs at 4.21 Å, none of the Ce2–Ce4 pairs at 4.22 Å, all of the Ce1–Ce3 pairs at 4.30 Å, all of the Ce3–Ce4 pairs at 5.44 Å, none at 5.46 Å and none of the Ce1–Ce3 pairs at 5.50 Å", "energy_meV_per_magnetic_atom": -0.8}, {"order": "spins opposed in none of the Ce1–Ce4 pairs at 4.08 Å, none of the Ce2–Ce3 pairs at 4.19 Å, none of the Ce1–Ce4 pairs at 4.21 Å, all of the Ce2–Ce4 pairs at 4.22 Å, none of the Ce1–Ce3 pairs at 4.30 Å, all of the Ce3–Ce4 pairs at 5.44 Å, none at 5.46 Å and all of the Ce1–Ce3 pairs at 5.50 Å", "energy_meV_per_magnetic_atom": -0.7}, {"order": "spins opposed in none of the Ce1–Ce4 pairs at 4.08 Å, all of the Ce2–Ce3 pairs at 4.19 Å, none of the Ce1–Ce4 pairs at 4.21 Å, none of the Ce2–Ce4 pairs at 4.22 Å, all of the Ce1–Ce3 pairs at 4.30 Å, all of the Ce3–Ce4 pairs at 5.44 Å, all at 5.46 Å and all of the Ce1–Ce3 pairs at 5.50 Å", "energy_meV_per_magnetic_atom": -0.3}, {"order": "spins opposed in all of the Ce1–Ce4 pairs at 4.08 Å, none of the Ce2–Ce3 pairs at 4.19 Å, all of the Ce1–Ce4 pairs at 4.21 Å, all of the Ce2–Ce4 pairs at 4.22 Å, none of the Ce1–Ce3 pairs at 4.30 Å, all of the Ce3–Ce4 pairs at 5.44 Å, all at 5.46 Å and none of the Ce1–Ce3 pairs at 5.50 Å", "energy_meV_per_magnetic_atom": 0}]}, "ground_state": {"method": "r²SCAN", "program": "dft", "energy_above_hull_meV_per_atom": 0}, "notes_on_the_results": {"notes": ["By their coarse meshes of k-points, the list's energies can be several meV off.", "The lowest orders that were compared lie within 1 meV per magnetic atom of each other, so in this method the crystal would order only below about 10 K, if at all, unless other pairs of spins couple more strongly.", "The magnetic order is undecided, since the lowest states are too close to rank with confidence. One of them has opposed spins and no net moment, and the values are for another. The pairs that S bridges at over 140° are Ce–S–Ce at 5.43 to 6.93 Å (144 to 177°).", "This is the lowest state found from 80 collinear starts. The list's distances and energies, per Ce, are from rougher runs with fewer k-points, on the structure relaxed from parallel spins. The differences below zero are too small for those runs to tell, and the lowest had no final run. The list leaves out further states, from −0.3 up.", "A further run with spin–orbit coupling didn't finish."]}}